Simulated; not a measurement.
{"series": "The intrinsic stacking fault on (1 1 1) in zinc-blende BAs, by free carriers", "what_changes": "the free carriers", "about": "These values are gathered from the members' own records, and the series may have further members that aren't given here. A pair of members is compared in the methods that have both. The methods disagree on it if two put it in opposite orders, each by more than any stated margin, and it's otherwise too close to tell if one is within that margin. Signs are counted likewise. A percentage is null where the mean size is within the margin. Agreement between methods doesn't show that they're right.", "quantities": [{"quantity": "the fault's energy, in mJ/m²", "methods_and_checks": [{"for": ["10×10²⁰ free electrons per cm³", "2×10²⁰ free electrons per cm³", "2×10²⁰ free holes per cm³", "10×10²⁰ free holes per cm³"], "about": "r²SCAN relaxed a member in the DFT code, with plane waves and PAW, and any other functional is a single point on that structure, scaled to its own volume but for HSE06 and TASK. The carriers have a uniform background of opposite charge in place of dopants, in the neutral crystal's lattice. The smearing weakens their binding, and a deep level can draw only on the carriers of this short cell. Against measured intrinsic, I2 and single Shockley faults in 20 semiconductors, the median error was 10% (6 mJ/m²) in r²SCAN, 11% in HSE06, 18% in PBEsol and 29% in LDA. r²SCAN missed by a factor of 1.7 to 4.6 in ZnO, where it was low, and in GaN, InN, BeO, ZnS and ZnSe, where it was high. Other stackings' energies weren't checked. The effect of strain or of carriers hasn't been checked against measurements."}, {"for": ["none"], "about": "r²SCAN relaxed a member in the DFT code, with plane waves and PAW, and any other functional is a single point on that structure, scaled to its own volume but for HSE06 and TASK. Against measured intrinsic, I2 and single Shockley faults in 20 semiconductors, the median error was 10% (6 mJ/m²) in r²SCAN, 11% in HSE06, 18% in PBEsol and 29% in LDA. r²SCAN missed by a factor of 1.7 to 4.6 in ZnO, where it was low, and in GaN, InN, BeO, ZnS and ZnSe, where it was high. Other stackings' energies weren't checked."}], "members": [{"member": "10×10²⁰ free electrons per cm³", "r2SCAN": 73.8, "HSE06": 67.0, "PBEsol": 46.0, "LDA": 48.0}, {"member": "2×10²⁰ free electrons per cm³", "r2SCAN": 62.8, "HSE06": 58.3, "PBEsol": 34.7, "LDA": 35.0}, {"member": "none", "r2SCAN": 58.8, "HSE06": 54.0, "PBEsol": 30.5, "LDA": 30.4}, {"member": "2×10²⁰ free holes per cm³", "r2SCAN": 56.2, "HSE06": 52.0, "PBEsol": 28.0, "LDA": 27.9}, {"member": "10×10²⁰ free holes per cm³", "r2SCAN": 52.6, "HSE06": 46.7, "PBEsol": 24.5, "LDA": 24.5}], "agreement": {"margin": 2.0, "all methods": {"on_each_member's_sign": {"agree": 5, "disagree": 0}, "on_each_pair's_order": {"agree": 9, "disagree": 0, "too_close_to_tell": 1}}, "HSE06 against r2SCAN": {"on_each_member's_sign": {"agree": 5, "disagree": 0}, "on_each_pair's_order": {"agree": 9, "disagree": 0, "too_close_to_tell": 1}, "mean_difference": -5.24, "mean_absolute_difference_as_percent_of_the_mean_size": 8.6, "mean_absolute_difference_in_changes_between_members_as_percent_of_their_mean_size": 13.5}, "PBEsol against r2SCAN": {"on_each_member's_sign": {"agree": 5, "disagree": 0}, "on_each_pair's_order": {"agree": 10, "disagree": 0}, "mean_difference": -28.1, "mean_absolute_difference_as_percent_of_the_mean_size": 46.2, "mean_absolute_difference_in_changes_between_members_as_percent_of_their_mean_size": 2.2}, "LDA against r2SCAN": {"on_each_member's_sign": {"agree": 5, "disagree": 0}, "on_each_pair's_order": {"agree": 10, "disagree": 0}, "mean_difference": -27.7, "mean_absolute_difference_as_percent_of_the_mean_size": 45.5, "mean_absolute_difference_in_changes_between_members_as_percent_of_their_mean_size": 11.6}}}]}